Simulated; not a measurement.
{"formula": "K2B2Se7", "space_group": "C2/c", "property": "lattice thermal conductivity", "of": {"temperature_K": 300}, "method": {"name": "the phonons' Boltzmann equation with three-phonon, four-phonon and isotope scattering, and wave-like tunnelling between branches, on forces from r²SCAN+rVV10", "program": "The DFT code, phono3py 4.13 and FourPhonon 1.3, with our own scripts for the force constants", "known_error": "In our test of r²SCAN near 300 K on 44 crystals that are bonded in three dimensions, it lay typically 13% above single crystals' measured values and 50% above polycrystals', and one in ten was off by a factor of 2."}, "notes": ["The conductivity is a mean over directions, for the perfect lattice as it is at 0 K, whether or not that survives to this temperature.", "The force constants were fitted to the forces in 70 randomly displaced supercells, with Born charges found by perturbation theory with r²SCAN.", "The strongest bonds set the cubic forces' share, which says little of a loosely held atom.", "The carriers' medians are weighted by the heat that each mode carries, and that of the free path needn't be the product of the other two. These medians follow whichever modes still carry the heat, so more scattering can raise them.", "The carriers' speed along a direction is only its part that way, and the figures that name no direction are of the mean.", "Branches are counted from the lowest at each wavevector.", "The phonons' mesh has 270 wavevectors, and a listed mode's share of the heat is that of all its equivalent wavevectors together. The modes nearest Γ also stand for the longer waves that the mesh misses, so their shares, and those of the lowest frequencies, depend on the mesh.", "Tunnelling between branches is in the conductivity, and is left out of the shares of the heat and of the medians.", "An element's sites are numbered in the order in which the structure lists them.", "Wavevectors q are in the reciprocal axes of the conventional cell.", "The remaining notes are on the crystal's structure and ground state.", "The gap in r²SCAN+rVV10 is typically 20 to 30% too narrow, by our tests."], "values": {"conductivity_W_per_m_K": 0.91, "conductivity_by_axis_W_per_m_K": {"a": 0.92, "b": 0.6, "c": 0.8}, "principal_conductivities_W_per_m_K": [0.6, 0.65, 1.5], "isotopically_pure_conductivity_W_per_m_K": 0.93, "conductivity_in_100_nm_grains_W_per_m_K": 0.73, "conductivity_by_axis_within_one_100_nm_grain_W_per_m_K": {"a": 0.76, "b": 0.46, "c": 0.63}, "frequency_below_which_heat_is_carried_in_100_nm_grains_cm-1": {"50%": 29, "90%": 100}, "percent_of_heat_by_the_lowest_three_branches_in_100_nm_grains": 62, "lattice_thermal_diffusivity_mm2_per_s": 0.65, "isochoric_heat_capacity_MJ_per_m3_K": 1.41, "heat_carriers": {"median_free_path_nm": 22, "median_speed_km_per_s": 1.5, "median_lifetime_ps": 12, "percent_of_heat_capacity_that_carries_half_the_heat": 0.63}, "heat_carriers_along_the_best_direction": {"median_speed_km_per_s": 1.4, "median_lifetime_ps": 11, "percent_of_heat_capacity_that_carries_half_the_heat": 0.51}, "heat_carriers_along_the_worst_direction": {"median_speed_km_per_s": 1.0, "median_lifetime_ps": 16, "percent_of_heat_capacity_that_carries_half_the_heat": 0.26}, "frequency_below_which_heat_is_carried_cm-1": {"50%": 25, "90%": 90}, "percent_of_heat_by_frequency_cm-1": {"0 to 20": 32, "20 to 40": 40, "40 to 60": 10, "60 to 80": 5, "80 to 100": 5, "100 to 120": 3, "over 120": 5}, "percent_of_heat_by_branch": {"1": 22, "2": 24, "3": 24, "4": 4, "5": 4, "6": 2, "7 to 66": 21}, "modes_that_carry_the_most_heat": [{"branch": 3, "at": "q = (0, 0, 1/5)", "equivalent_wavevectors": 2, "frequency_cm-1": 22, "speed_km_per_s": 3.5, "lifetime_ps": 24, "percent_of_heat": 3.9}, {"branch": 2, "at": "q = (0, 1/9, 1/5)", "equivalent_wavevectors": 4, "frequency_cm-1": 16, "speed_km_per_s": 2.0, "lifetime_ps": 36, "percent_of_heat": 3.0}, {"branch": 3, "at": "q = (1/3, 0, −1/5)", "equivalent_wavevectors": 2, "frequency_cm-1": 22, "speed_km_per_s": 3.5, "lifetime_ps": 16, "percent_of_heat": 2.9}, {"branch": 3, "at": "q = (0, 1/9, 0)", "equivalent_wavevectors": 2, "frequency_cm-1": 14, "speed_km_per_s": 2.6, "lifetime_ps": 39, "percent_of_heat": 2.7}, {"branch": 3, "at": "q = (1/3, 0, 0)", "equivalent_wavevectors": 2, "frequency_cm-1": 34, "speed_km_per_s": 3.7, "lifetime_ps": 13, "percent_of_heat": 2.6}, {"branch": 3, "at": "q = (0, 1/9, 1/5)", "equivalent_wavevectors": 4, "frequency_cm-1": 26, "speed_km_per_s": 3.0, "lifetime_ps": 13, "percent_of_heat": 2.4}, {"branch": 3, "at": "q = (1/3, 1/9, −1/5)", "equivalent_wavevectors": 4, "frequency_cm-1": 24, "speed_km_per_s": 2.8, "lifetime_ps": 12, "percent_of_heat": 2.4}, {"branch": 2, "at": "q = (1/3, 0, −1/5)", "equivalent_wavevectors": 2, "frequency_cm-1": 15, "speed_km_per_s": 2.2, "lifetime_ps": 30, "percent_of_heat": 2.3}], "heat_capacity_weighted_anharmonic_linewidth_percent_of_frequency": 2.6, "cubic_forces_at_classical_thermal_displacements_percent_of_harmonic": 18, "four_phonon_percent_of_heat_carrying_phonons_scattering": 10, "tunnelling_percent_of_conductivity": 17}, "structure": {"cell": {"a": 15.481, "b": 7.004, "c": 12.122, "beta": 120.4}, "sites": [["K", "8f", 0.1026, 0.2237, 0.0215], ["B", "8f", 0.1167, 0.2743, 0.348], ["Se", "4e", 0, 0.4643, 0.25], ["Se", "8f", 0.0828, 0.0069, 0.2677], ["Se", "8f", 0.1288, 0.3, 0.5231], ["Se", "8f", 0.2303, 0.3874, 0.3302]], "relaxed_in": "r²SCAN+rVV10", "starting_structure": "a measured one from the Crystallography Open Database"}, "ground_state": {"method": "r²SCAN+rVV10", "program": "dft", "energy_above_hull_meV_per_atom": 0, "magnetic_order": "none"}, "notes_on_the_results": {"notes": ["The direction of the lowest principal value lies along b.", "The conductivity would be 10% higher without four-phonon scattering, and unchanged in the relaxation-time approximation.", "Our own correction for the longest sound waves, which phono3py's mesh samples poorly, gives 14% of the conductivity.", "The grains' walls are taken to scatter every phonon. The conductivity in grains includes 0.15 W/(m K) of tunnelling, which was calculated again with the walls' scattering added to the modes' widths. The values by axis within one grain include tunnelling.", "Tunnelling isn't calculated again for the mean values without four-phonon scattering and with one isotope of each element, but is held at 0.15 W/(m K).", "By the fitted force constants, the lowest optical mode at Γ is 34 cm⁻¹, with 97% of its kinetic energy on Se (38% on Se1 and 29% on Se4); and the lowest mode of the waves that double the cell, at q = (1/2, 1/2, 1/2), is 24 cm⁻¹, moving the atoms mostly along a, with 89% of its kinetic energy on Se (29% on Se4 and 28% on Se3). Under 40 cm⁻¹ the fit can be off by tens of cm⁻¹, and can hide a weak instability. A mode can be low because its atoms are heavy, so these shares needn't show which atom is held most loosely.", "A separate calculation of its harmonic spectrum, by frozen waves, found no imaginary mode at its own wavevectors."]}, "run_times": {"this_property": ["Drawing of randomly displaced supercells: 2 s on 4 vCPUs (AMD EPYC).", "r²SCAN+rVV10 single point, 74 runs: from 8 s (66 atoms, 4 k-points) to 70 s (88 atoms, 2×2×2 k-mesh) on 16 vCPUs, summing to 33 min.", "r²SCAN DFPT permittivity and Born charges with their ground state (22 atoms, 30 k-points, further k-points of its own for the field's response): 91 s on 16 vCPUs (AMD EPYC).", "phono3py and FourPhonon, phonon Boltzmann transport with three-phonon scattering and randomly sampled four-phonon processes, after a fit of force constants to given forces (22 atoms, 270 three-phonon q-points): 6.4 min on 16 vCPUs (Intel Xeon).", "Together these used 11 vCPU-hours."]}}